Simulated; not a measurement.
{"formula": "BaSr2TeO6", "space_group": "P2_1/c", "property": "phonon spectrum", "method": {"name": "harmonic phonons by finite displacements in r²SCAN", "program": "Our DFT code for the forces and phonopy 4.13 for the interpolation, with our own scripts for the force constants and sums", "known_error": "In our tests of r²SCAN, 11 of 136 crystals with a measured structure had an imaginary mode, and in 7 crystals whose lowest mode was at 20i to 73i cm⁻¹, VASP's lay within 9 cm⁻¹ of it."}, "notes": ["The force constants are from frozen waves at 8 distinct wavevectors, on a superlattice that is at least 11 Å across.", "The LO–TO splitting is from Born charges and ε∞ found by perturbation theory in our DFT code with r²SCAN.", "The optical frequencies at Γ are without the shift of the longitudinal modes.", "The zone's boundary is listed only where a wave doubles the cell.", "The dispersion's lines are in the reciprocal axes of the conventional cell, and run from Γ up to the wave that doubles the primitive cell. A point with * is interpolated, which is least sure for the lowest branches, and can make a real mode imaginary. At ζ = 0 the longitudinal modes have their shift for that direction.", "A negative frequency is an imaginary one.", "Wavevectors q are in the reciprocal axes of the conventional cell.", "The values leave out spin–orbit coupling.", "The remaining notes are on the crystal's structure and ground state.", "The gap in r²SCAN is typically 20 to 30% too narrow, by our tests."], "caution": "Some of these results are doubtful; see the notes after them.", "values": {"has_imaginary_modes": true, "most_imaginary_frequency_cm-1": -75, "most_imaginary_at": "q = (1/2, 0, 0)", "highest_frequency_cm-1": 695, "optical_frequencies_at_gamma_cm-1": [51, 66, 70, 82, 89, 95, 98, 103, 109, 115, 129, 132, 135, 139, 143, 147, 153, 159, 162, 171, 174, 187, 200, 202, 202, 222, 233, 245, 266, 289, 300, 308, 334, 373, 378, 389, 389, 403, 413, 415, 423, 424, 426, 441, 449, 539, 563, 569, 571, 572, 585, 601, 619, 621, 622, 689, 690], "highest_longitudinal_frequency_at_gamma_cm-1": 695, "frequencies_at_zone_boundary_cm-1": {"q = (1/2, 0, 0)": [-75, 24, 27, 61, 70, 91, 91, 92, 103, 103, 107, 113, 115, 121, 129, 133, 140, 147, 152, 158, 163, 168, 170, 177, 179, 185, 189, 192, 227, 227, 258, 277, 299, 308, 314, 325, 386, 388, 393, 396, 400, 402, 404, 412, 443, 454, 455, 470, 536, 542, 559, 565, 584, 584, 599, 607, 679, 685, 688, 689], "q = (0, 1/2, 1/2)": [-46, -46, 70, 70, 75, 75, 80, 80, 89, 89, 118, 118, 122, 122, 140, 140, 148, 148, 157, 157, 168, 168, 170, 170, 178, 178, 198, 198, 216, 216, 262, 262, 311, 311, 327, 327, 383, 383, 390, 390, 402, 402, 414, 414, 440, 440, 459, 459, 545, 545, 563, 563, 581, 581, 616, 616, 675, 675, 687, 687], "q = (1/2, 1/2, 0)": [-29, -29, 64, 64, 72, 72, 91, 91, 97, 97, 110, 110, 116, 116, 130, 130, 132, 132, 149, 149, 163, 163, 169, 169, 189, 189, 195, 195, 222, 222, 268, 268, 308, 308, 316, 316, 387, 387, 390, 390, 402, 402, 412, 412, 447, 447, 458, 458, 558, 558, 573, 573, 592, 592, 625, 625, 632, 632, 694, 694], "q = (1/2, 0, 1/2)": [34, 34, 56, 56, 70, 70, 86, 86, 97, 97, 104, 104, 118, 118, 132, 132, 145, 145, 153, 153, 161, 161, 177, 177, 183, 183, 198, 198, 223, 223, 272, 272, 303, 303, 311, 311, 387, 387, 393, 393, 402, 402, 409, 409, 443, 443, 469, 469, 543, 543, 572, 572, 586, 586, 592, 592, 678, 678, 690, 690], "q = (0, 1/2, 0)": [34, 34, 64, 64, 72, 72, 89, 89, 98, 98, 108, 108, 119, 119, 139, 139, 142, 142, 146, 146, 157, 157, 176, 176, 191, 191, 198, 198, 215, 215, 263, 263, 305, 305, 326, 326, 380, 380, 399, 399, 404, 404, 415, 415, 436, 436, 459, 459, 550, 550, 566, 566, 589, 589, 608, 608, 671, 671, 688, 688], "q = (0, 0, 1/2)": [43, 43, 47, 47, 53, 53, 82, 82, 94, 94, 108, 108, 123, 123, 133, 133, 142, 142, 153, 153, 173, 173, 183, 183, 193, 193, 199, 199, 224, 224, 259, 259, 300, 300, 322, 322, 382, 382, 394, 394, 412, 412, 424, 424, 437, 437, 447, 447, 545, 545, 571, 571, 580, 580, 619, 619, 657, 657, 689, 689], "q = (1/2, 1/2, 1/2)": [54, 54, 61, 61, 67, 67, 90, 90, 100, 100, 108, 108, 111, 111, 123, 123, 129, 129, 148, 148, 156, 156, 173, 173, 192, 192, 195, 195, 228, 228, 264, 264, 301, 301, 317, 317, 390, 390, 392, 392, 405, 405, 409, 409, 441, 441, 464, 464, 566, 566, 572, 572, 594, 594, 620, 620, 627, 627, 694, 694]}, "dispersion_cm-1": {"(ζ, 0, 0)": {"ζ = 0": [0, 0, 0, 51, 69, 70, 82, 89, 95, 98, 103, 112, 115, 129, 132, 135, 139, 143, 147, 153, 159, 171, 174, 187, 190, 200, 202, 222, 225, 233, 245, 268, 289, 301, 308, 334, 373, 378, 389, 403, 413, 415, 421, 423, 426, 441, 449, 471, 539, 563, 569, 572, 581, 589, 601, 621, 622, 689, 690, 691], "ζ = 1/4*": [-19, 34, 36, 56, 61, 75, 90, 91, 95, 102, 106, 109, 112, 120, 131, 132, 136, 144, 150, 156, 158, 164, 172, 187, 188, 191, 196, 211, 223, 225, 263, 269, 295, 312, 312, 321, 378, 384, 391, 396, 404, 407, 413, 417, 437, 447, 455, 471, 538, 549, 566, 577, 582, 582, 595, 610, 658, 688, 689, 690], "ζ = 1/2": [-75, 24, 27, 61, 70, 91, 91, 92, 103, 103, 107, 113, 115, 121, 129, 133, 140, 147, 152, 158, 163, 168, 170, 177, 179, 185, 189, 192, 227, 227, 258, 277, 299, 308, 314, 325, 386, 388, 393, 396, 400, 402, 404, 412, 443, 454, 455, 470, 536, 542, 559, 565, 584, 584, 599, 607, 679, 685, 688, 689]}, "(0, ζ, 0)": {"ζ = 0": [0, 0, 0, 60, 66, 70, 82, 91, 95, 98, 103, 109, 115, 129, 132, 135, 139, 146, 147, 154, 159, 162, 171, 183, 200, 202, 202, 216, 222, 233, 245, 266, 290, 300, 309, 334, 373, 389, 389, 402, 403, 413, 423, 424, 426, 440, 449, 463, 539, 563, 569, 571, 585, 599, 612, 619, 621, 685, 689, 690], "ζ = 1/4*": [27, 38, 53, 59, 64, 70, 88, 91, 96, 103, 105, 110, 120, 125, 127, 132, 132, 138, 148, 155, 161, 163, 170, 180, 185, 201, 204, 208, 218, 224, 254, 266, 297, 305, 315, 331, 375, 386, 391, 401, 403, 411, 417, 419, 430, 440, 453, 462, 544, 555, 564, 578, 591, 594, 597, 612, 648, 683, 688, 689], "ζ = 1/2": [34, 34, 64, 64, 72, 72, 89, 89, 98, 98, 108, 108, 119, 119, 139, 139, 142, 142, 146, 146, 157, 157, 176, 176, 191, 191, 198, 198, 215, 215, 263, 263, 305, 305, 326, 326, 380, 380, 399, 399, 404, 404, 415, 415, 436, 436, 459, 459, 550, 550, 566, 566, 589, 589, 608, 608, 671, 671, 688, 688]}, "(0, 0, ζ)": {"ζ = 0": [0, 0, 0, 51, 70, 73, 82, 89, 98, 103, 103, 110, 115, 129, 132, 135, 143, 147, 153, 153, 159, 171, 174, 187, 200, 201, 202, 203, 222, 233, 245, 267, 289, 301, 308, 334, 378, 385, 389, 403, 413, 415, 421, 423, 426, 441, 449, 451, 539, 563, 569, 572, 574, 601, 618, 621, 622, 670, 689, 690], "ζ = 1/4*": [25, 27, 40, 47, 61, 73, 73, 81, 94, 102, 105, 110, 123, 127, 131, 135, 138, 151, 151, 155, 158, 173, 178, 188, 195, 199, 200, 201, 222, 230, 250, 265, 294, 302, 312, 331, 379, 384, 390, 400, 412, 414, 422, 426, 427, 442, 447, 450, 540, 556, 568, 574, 577, 588, 618, 619, 639, 667, 689, 690], "ζ = 1/2": [43, 43, 47, 47, 53, 53, 82, 82, 94, 94, 108, 108, 123, 123, 133, 133, 142, 142, 153, 153, 173, 173, 183, 183, 193, 193, 199, 199, 224, 224, 259, 259, 300, 300, 322, 322, 382, 382, 394, 394, 412, 412, 424, 424, 437, 437, 447, 447, 545, 545, 571, 571, 580, 580, 619, 619, 657, 657, 689, 689]}}, "density_of_states": {"bin_width_cm-1": 40, "percent_of_modes": [2, 7, 12, 13, 11, 5, 3, 5, 1, 7, 8, 6, 0, 3, 7, 3, 3, 4], "percent_imaginary": 1.2}, "mean_frequency_cm-1": null, "zero_point_energy_meV_per_atom": null, "vibrational_entropy_J_per_K_mol_atoms": null, "isochoric_heat_capacity_J_per_K_mol_atoms": null}, "structure": {"cell": {"a": 5.91, "b": 6.292, "c": 10.334, "beta": 124.14}, "sites": [["Ba", "2a", 0, 0, 0], ["Sr", "4e", 0.2232, 0.0438, 0.7365], ["Te", "2d", 0.5, 0, 0.5], ["O", "4e", 0.1942, 0.1632, 0.4657], ["O", "4e", 0.2591, 0.7477, 0.9115], ["O", "4e", 0.4085, 0.0814, 0.2945]], "relaxed_in": "r²SCAN", "starting_structure": "a calculated one from the Alexandria database"}, "ground_state": {"method": "r²SCAN", "program": "our DFT code", "energy_above_hull_meV_per_atom": 78, "magnetic_order": "none"}, "notes_on_the_results": {"notes": ["There are imaginary modes at 3 of the 8 wavevectors that were calculated. The lowest calculated mode is 75i cm⁻¹ at q = (1/2, 0, 0). It has 43% of its kinetic energy on O, 42% on Ba and 14% on Sr. O moves furthest. So the crystal would distort at 0 K, unless zero-point motion prevents it. Heat can make such a structure stable, which harmonic phonons can't show.", "The sums over the modes don't count as values, since they need every mode to be real. With every imaginary mode, which is 1.2% of all, taken as a real one of the same size, the sums over the zone give a mean frequency of 300 cm⁻¹, a zero-point energy of 55.8 meV per atom, and at 298 K an entropy of 25.2 and a heat capacity of 20.3 J/(K·mol of atoms). The lowest gap in the spectrum runs from 233 to 245 cm⁻¹."]}, "run_times": {"this_property": ["Our DFT code, r²SCAN single point, 37 runs (20 atoms, 32 k-points): 26 to 44 s each on 4 vCPUs (Intel Xeon), summing to 20 min.", "Our DFT code, r²SCAN single point, 108 runs (40 atoms, 16 k-points): 8 to 54 s each on 16 vCPUs, summing to 36 min.", "Our DFT code, r²SCAN DFPT permittivity and Born charges with their ground state (20 atoms, 36 k-points, further k-points of its own for the field's response): 17 s on 16 vCPUs (Intel Xeon).", "phonopy, phonon spectrum and thermal properties from given force constants (20 atoms): 16 s on 4 vCPUs (Intel Xeon).", "phonopy, phonon density of states from given force constants (20 atoms): 5 s on 4 vCPUs (Intel Xeon).", "phonopy, phonon dispersion from given force constants (20 atoms): 2 s on 4 vCPUs (Intel Xeon).", "Together these used 11 vCPU-hours."]}}